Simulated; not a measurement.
{"material": "amorphous Si₆₇La₃₃ oxide", "family": "silicate glasses and oxynitrides", "design": {"base": "Si", "second": "La", "second_percent": 33, "third": null, "third_percent": 0, "fourth": null, "fourth_percent": 0, "nitrogen": 0}, "nominal_atomic_percent": {"La": 11.64, "O": 64.73, "Si": 23.63}, "method": "One cell of this glass, which learned potentials quenched from the melt and DFT then relaxed. One cell's values scatter about the glass's. Springs kept the hot anions from pairing. So fast a quench leaves more disorder than a real glass has, and the composition may really crystallise or unmix. VASP then calculated the cells in r²SCAN+rVV10 at one k-point, without spin. A cell counts as relaxed if no force is over 0.15 eV/Å. A learned potential proposes how the ions follow a strain or a field, and directions in which it slides are pinned. That can leave one cell's modulus a fifth too high. The moduli are Voigt's averages, an upper bound. Neighbours are counted within 1.32 times the cation's usual distance to its three nearest anions, and their means are over the cations. The mean bond length averages each kind of bond's median. The formation energy is from the elements' crystals and molecules, whose runs had their own cutoff and k-meshes, with no correction. The electrons' responses are plain r²SCAN's. The spectrum is of independent electrons on a finer mesh, with the empty bands raised by HSE06's shift. Tauc's line is fitted where α is 30,000 to 200,000 per cm, and no gap is given where it ends well below the cells' lowest transitions. The index is at 633 nm, from ε∞ in a finite field, with that spectrum's dispersion.", "check_against_measurements": {"summary": "Against measurements on dense films and bulk glasses of oxides and oxynitrides, this method's mean error, and its root-mean-square error in a change, were: density 1% low and 5% (45 cases); Young's modulus 18% low and 21% (29 cases); index 1% high and 3% (34 cases); dielectric constant κ 3% low and 37% (76 cases); Tauc gap 13% low and 23% (31 cases, and 1 with no value). Over amorphous materials of all sorts, they were 1% high and 2% for 50 bond lengths, and 1% high and 13% for 53 coordination numbers. No formation energy or thermal conductivity was compared.", "properties": {"density": {"bar": "met", "least_change_taken_as_resolved": "12%"}, "Young's modulus": {"bar": "missed, with an error in a change of 21% (23% among films), against a bar of 11% and 64% for predicting no change", "least_change_taken_as_resolved": "26%"}, "refractive index": {"bar": "missed, with an error in a change of 4.1% among films, against a bar of 3.5% and 19% for predicting no change", "least_change_taken_as_resolved": "7%"}, "dielectric constant κ": {"bar": "missed, with an error in a change of 37% (45% among films), against a bar of 15% and 90% for predicting no change", "least_change_taken_as_resolved": "57%"}, "Tauc gap": {"bar": "missed, with an error in a change of 23%, against a bar of 9% and 39% for predicting no change", "least_change_taken_as_resolved": "26%"}, "mean bond length": {"bar": "missed, with an error in a change of 2.7% among films, against a bar of 2% and 22% for predicting no change", "least_change_taken_as_resolved": "4%"}, "mean coordination number": {"bar": "missed, with an error in a change of 13% (15% among films), against a bar of 10% and 69% for predicting no change", "least_change_taken_as_resolved": "17%"}}}, "known_limit": "In the comparison with measurements, five of nine films with much La or Zr had a calculated κ of 1.6 to 1.8 times the measured one, though two of LaLuO₃ had a third too little. So a rise in κ that comes from adding either may not be real.", "atoms_in_the_cell": {"La": 12, "O": 66, "Si": 24}, "density_g_per_cm3": 3.808, "youngs_modulus_gpa": 73.42, "mean_coordination": 5.028, "mean_bond_length_angstrom": 2.054, "formation_energy_ev_per_atom": -3.248, "static_dielectric_constant": 9.567, "refractive_index": 1.689, "tauc_gap_ev": 6.498, "bulk_modulus_gpa": 47.654, "shear_modulus_gpa": 29.528, "electronic_dielectric_constant": 2.808, "hse06_gap_between_levels_at_gamma_ev": 5.877, "failures": [], "structure_from_the_learned_potential": {"cubic_cell_side_angstrom": 11.418, "positions_angstrom": {"La": [[7.956, 4.697, 0.424], [1.89, 7.204, 10.329], [5.833, 10.857, 3.315], [7.667, 9.309, 0.231], [2.532, 8.61, 2.618], [8.744, 6.302, 8.357], [1.378, 0.065, 6.192], [4.287, 5.604, 0.753], [4.339, 2.956, 5.878], [6.717, 9.479, 7.861], [7.737, 3.666, 3.919], [11.29, 3.839, 6.855]], "O": [[9.372, 4.544, 2.319], [10.525, 10.035, 10.586], [7.842, 8.141, 6.383], [10.88, 1.377, 6.827], [10.25, 10.544, 8.02], [0.201, 5.409, 3.415], [6.502, 7.133, 8.513], [1.969, 6.491, 1.563], [8.917, 1.134, 0.029], [6.471, 6.713, 11.248], [1.773, 10.591, 8.235], [2.833, 4.695, 6.118], [8.926, 3.969, 7.216], [4.206, 6.56, 9.843], [5.54, 4.036, 10.985], [2.663, 1.924, 7.278], [3.648, 8.022, 0.492], [3.232, 9.892, 10.367], [8.49, 0.171, 6.513], [7.646, 2.438, 1.922], [11.232, 8.711, 6.028], [11.185, 8.206, 8.705], [4.068, 0.37, 8.869], [3.969, 7.251, 6.049], [7.479, 10.944, 9.826], [3.979, 9.257, 7.854], [6.873, 1.985, 7.227], [0.514, 3.855, 9.027], [4.654, 2.867, 8.65], [2.463, 2.299, 9.957], [3.057, 1.471, 4.543], [5.293, 10.038, 0.982], [9.121, 1.377, 8.842], [6.878, 2.073, 10.112], [9.753, 0.971, 2.635], [2.372, 4.182, 2.388], [11.356, 10.597, 1.627], [4.744, 5.256, 4.504], [1.862, 7.688, 7.422], [6.869, 1.464, 4.617], [2.34, 1.667, 1.894], [2.435, 6.377, 4.095], [0.879, 8.553, 0.412], [10.342, 10.316, 4.184], [6.539, 4.11, 5.99], [4.794, 7.254, 2.802], [7.039, 9.175, 4.011], [6.241, 5.058, 2.405], [0.891, 0.394, 3.671], [0.489, 8.337, 3.485], [11.013, 6.22, 7.053], [9.169, 5.573, 10.31], [2.337, 4.935, 10.646], [5.569, 8.832, 10.147], [7.602, 11.154, 1.805], [7.071, 6.581, 4.323], [6.825, 4.204, 8.658], [5.932, 11.082, 6.203], [10.021, 3.726, 4.689], [9.606, 8.638, 1.136], [0.825, 3.174, 0.28], [9.377, 7.837, 4.306], [3.341, 10.861, 2.896], [0.144, 2.938, 2.729], [2.643, 9.524, 5.537], [8.702, 8.674, 9.229]], "Si": [[10.939, 9.36, 0.634], [9.693, 0.578, 7.554], [5.735, 6.174, 3.485], [3.372, 1.842, 8.731], [8.458, 1.095, 1.61], [10.88, 11.289, 2.994], [10.714, 8.722, 4.44], [0.235, 7.673, 7.196], [4.441, 9.276, 11.3], [5.9, 3.274, 9.648], [2.47, 0.741, 3.218], [10.61, 4.152, 3.256], [1.495, 3.612, 10.262], [3.222, 10.4, 8.831], [7.379, 3.561, 7.243], [1.677, 5.621, 2.85], [5.688, 7.148, 9.88], [7.819, 7.997, 4.779], [3.453, 5.912, 5.281], [10.134, 9.405, 9.16], [8.086, 0.988, 10.047], [3.096, 8.492, 6.654], [7.043, 0.807, 6.089], [1.416, 2.976, 1.754]]}}, "structure_relaxed_by_dft": {"cubic_cell_side_angstrom": 11.399, "positions_angstrom": {"La": [[7.944, 4.633, 0.278], [1.928, 7.275, 10.378], [5.982, 11.052, 3.053], [7.784, 9.054, 0.171], [2.61, 8.617, 2.691], [8.714, 6.342, 8.212], [1.321, 0.035, 6.157], [4.289, 5.591, 0.778], [4.323, 2.945, 5.892], [6.719, 9.483, 7.898], [7.706, 3.459, 3.9], [11.32, 3.828, 6.856]], "O": [[9.305, 4.104, 2.169], [10.564, 10.027, 10.549], [7.87, 8.16, 6.398], [10.805, 1.393, 6.782], [10.232, 10.535, 7.98], [0.055, 5.406, 3.066], [6.481, 7.084, 8.471], [1.986, 6.572, 1.51], [8.862, 1.372, 0.097], [6.46, 6.649, 11.212], [1.754, 10.529, 8.182], [2.738, 4.668, 6.093], [8.933, 4.001, 7.24], [4.176, 6.544, 9.837], [5.501, 3.997, 10.972], [2.575, 1.927, 7.269], [3.752, 8.056, 0.537], [3.271, 9.832, 10.301], [8.39, 0.176, 6.555], [7.271, 1.861, 2.19], [11.195, 8.693, 6.011], [11.197, 8.194, 8.675], [4.001, 0.387, 8.867], [3.923, 7.224, 5.948], [7.562, 10.905, 9.931], [3.976, 9.224, 7.804], [6.879, 2.049, 7.319], [0.46, 3.85, 9.042], [4.603, 2.872, 8.609], [2.434, 2.331, 9.963], [3.056, 1.492, 4.541], [5.391, 10.129, 0.883], [9.119, 1.376, 8.873], [6.825, 2.048, 10.073], [9.737, 1.085, 2.731], [2.374, 4.233, 2.319], [11.108, 10.649, 1.606], [4.688, 5.199, 4.507], [1.873, 7.666, 7.375], [6.609, 1.447, 4.789], [2.446, 1.689, 1.87], [2.301, 6.315, 4.068], [1.079, 8.773, 0.479], [10.369, 10.409, 4.273], [6.577, 4.12, 5.957], [4.761, 7.134, 2.782], [6.92, 9.326, 4.13], [6.308, 4.977, 2.48], [0.975, 0.335, 3.585], [0.472, 8.416, 3.447], [11.003, 6.205, 7.008], [9.079, 5.641, 10.241], [2.283, 4.966, 10.662], [5.606, 8.783, 10.11], [7.982, 10.818, 1.693], [7.006, 6.684, 4.344], [6.795, 4.232, 8.67], [5.783, 11.136, 6.57], [10.002, 3.779, 4.644], [9.775, 8.389, 0.971], [0.792, 3.161, 0.314], [9.291, 7.982, 4.223], [3.47, 10.878, 2.872], [0.267, 2.862, 2.829], [2.613, 9.508, 5.485], [8.727, 8.646, 9.208]], "Si": [[10.999, 9.357, 0.621], [9.639, 0.59, 7.55], [5.733, 6.108, 3.524], [3.304, 1.854, 8.716], [8.489, 0.952, 1.639], [10.862, 11.332, 3.022], [10.681, 8.778, 4.424], [0.253, 7.656, 7.165], [4.503, 9.299, 11.259], [5.851, 3.257, 9.611], [2.55, 0.749, 3.195], [10.576, 4.037, 3.163], [1.456, 3.636, 10.275], [3.213, 10.37, 8.776], [7.381, 3.608, 7.253], [1.599, 5.65, 2.734], [5.67, 7.099, 9.841], [7.749, 8.105, 4.785], [3.366, 5.867, 5.23], [10.156, 9.4, 9.128], [8.078, 1.009, 10.086], [3.095, 8.473, 6.597], [6.904, 0.81, 6.251], [1.463, 2.963, 1.755]]}}, "run_times": ["melt and quench on the learned potential PET-MAD-S 1.6 (with VASP's single points, to correct its pressure), 6 runs (102 atoms): 5,631 to 14,073 s each on 4 vCPUs (AMD EPYC).", "r²SCAN+rVV10 relaxation in VASP, 6 runs (102 atoms): 323 to 3,874 s each on 16 vCPUs (AMD EPYC, Intel Xeon).", "r²SCAN response to a field in VASP, 4 runs (102 atoms): 1,627 to 2,665 s each on 16 vCPUs (AMD EPYC, Intel Xeon).", "r²SCAN+rVV10 force constants in VASP, 4 runs (102 atoms): 712 to 2,065 s each on 16 vCPUs (AMD EPYC, Intel Xeon).", "r²SCAN+rVV10 elastic constants in VASP, 6 runs (102 atoms): 995 to 2,264 s each on 16 vCPUs (AMD EPYC, Intel Xeon).", "HSE06 levels in VASP, 4 runs (102 atoms): 183 to 311 s each on 16 vCPUs (AMD EPYC).", "r²SCAN optical spectrum in VASP, 4 runs (102 atoms): 774 to 1,125 s each on 16 vCPUs (AMD EPYC, Intel Xeon).", "r²SCAN response to a field in VASP (again, by damped steps, as the Born charges had missed their sum rule) (102 atoms): 2,260 s on 16 vCPUs (AMD EPYC)."]}